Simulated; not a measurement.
{"formula": "Np2AsH2Se", "space_group": "P-3m1", "property": "plasma frequency and Fermi velocity", "method": {"name": "r²SCAN", "program": "The DFT code and BoltzTraP2 26.3.1", "known_error": "In our tests on 28 metals, its plasma frequencies missed the measured ones by 13% in the median and were mostly too high, most of all in the magnets Fe and FeSn, at 1.7 and 2.6 times the measured."}, "notes": ["BoltzTraP2 interpolated the bands from 1072 irreducible k-points. The sums over the Fermi surface are at 300 K, without spin–orbit coupling. The plasma frequency is Drude's, unscreened. All electrons are taken to have one mean free path λ, which isn't calculated. Correlations that make electrons heavier are left out.", "In reality an actinide's 5f bands are much changed by spin–orbit coupling and by correlation, which are left out, so these figures are only a rough guide wherever those bands reach the Fermi level.", "These are the figures of the magnetic order that is given, and can change much with that order.", "The remaining notes are on the crystal's structure and ground state.", "A partly filled 5f shell has several states in r²SCAN, and a calculation can end in one that is up to 0.1 eV per atom above the lowest, with another gap and another ranking of the magnetic orders. In our tests, r²SCAN's volumes for metals with moments on uranium, plutonium or americium ran from 6% too small to 15% too large.", "The ground state's moments on neptunium are the spins alone, without the orbital moments that spin–orbit coupling brings. The real moments on neptunium, and their order, may be quite different, and in many such metals they vanish.", "DFT can miss strong correlation in the 5f bands of neptunium, so the real states at the Fermi level may be quite different.", "r²SCAN can give a metal moments that are too large, or that the real one lacks, and can choose the wrong order."], "caution": "The crystal's structure or ground state is in some doubt; see the notes after the results.", "values": {"plasma_frequency_eV": 1.57, "rms_fermi_velocity_1e5_m_per_s": 1.62, "resistivity_times_mean_free_path_1e-16_ohm_m2": 34.4, "lowest_plasma_frequency_eV": 1.17, "highest_plasma_frequency_eV": 1.73, "resistivity_times_mean_free_path_along_best_axis_1e-16_ohm_m2": 28.9, "resistivity_times_mean_free_path_along_worst_axis_1e-16_ohm_m2": 56.1, "spin_polarisation_of_current_percent": 100}, "structure": {"cell": {"a": 3.923, "c": 7.831}, "sites": [["Np", "2d", "1/3", "2/3", 0.2445], ["As", "1a", 0, 0, 0], ["H", "2d", "1/3", "2/3", 0.7462], ["Se", "1b", 0, 0, 0.5]], "relaxed_in": "r²SCAN", "starting_structure": "a calculated one from the Alexandria database"}, "ground_state": {"method": "r²SCAN", "program": "dft", "energy_above_hull_meV_per_atom": 0, "magnetic_order": "ferromagnetic", "kind_of_order_is_decided_in_this_method": false}, "notes_on_the_results": {"notes": ["The plasma frequency is 1.73 eV in the ab plane and 1.17 along c, with a root mean square of 1.57.", "The resistivity times λ is 28.9 × 10⁻¹⁶ Ω m² in the ab plane and 56.1 along c, with a harmonic mean of 34.4.", "The mean plasma frequency is 1.57 eV for the majority spin and 0.00 eV for the minority spin, which add in squares. In these sums the two spins have 0.62 and 0.00 states per eV and atom. With one relaxation time, the current's spin polarisation is 100%, in favour of the majority spin.", "The remaining notes are on the crystal's structure and ground state.", "The magnetic order is undecided, since an order that lay near or below parallel spins in rougher runs has no final run on this structure."]}, "run_times": {"this_property": ["r²SCAN single point with band energies, 3 runs (6 atoms, 1,014 k-points, spin-polarised): from 12 min (bands at 320 k-points) to 16 min (bands at 1,072 k-points) on 16 vCPUs (Intel Xeon), summing to 41 min.", "BoltzTraP2, band interpolation and Boltzmann transport, 2 runs (6 atoms, 7 bands): 4 s (362 irreducible k-points) and 7 s (1,072 irreducible k-points) on 4 vCPUs (AMD EPYC).", "Together these used 11 vCPU-hours."]}}